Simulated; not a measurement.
{"formula": "Zr2Pd3Al", "space_group": "P6_3/mmc", "property": "Bader charges", "method": {"name": "r²SCAN, with Bader's analysis of the density", "program": "our DFT code", "known_error": "In our tests on over 100 crystals, our DFT code's and VASP's mean charges of an element differed by 0.01 e in the median, and by about 0.3 e at most, in perchlorates, where our DFT code's match a calculation with all the electrons."}, "notes": ["A Bader charge is not an oxidation state: in a salt it's usually smaller, and in an alloy it also counts how the atoms share the space.", "Our own script averages the atoms' charges, and gives any maximum of the density on a bond between two like atoms of a non-metal or metalloid to those atoms.", "Electrons between the atoms, as in an electride, count as an atom's unless the density has a maximum there.", "The remaining notes are on the crystal's structure and ground state.", "r²SCAN can give a metal moments that are too large, or that the real one lacks, and can choose the wrong order."], "structure": {"cell": {"a": 5.4, "c": 8.114}, "sites": [["Zr", "4f", "1/3", "2/3", 0.0587], ["Pd", "6h", 0.8308, 0.6616, 0.25], ["Al", "2a", 0, 0, 0]], "relaxed_in": "r²SCAN", "starting_structure": "a calculated one from the Open Quantum Materials Database"}, "values": {"mean_charges_e": {"Zr": 1.4, "Pd": -1.39, "Al": 1.35}, "mean_basin_volumes_Å3": {"Zr": 15.6, "Pd": 20.8, "Al": 9.0}}, "ground_state": {"method": "r²SCAN", "program": "our DFT code", "energy_above_hull_meV_per_atom": 79, "magnetic_order": "ferromagnetic"}, "run_times": {"this_property": ["Our DFT code, r²SCAN single point with Bader charges (12 atoms, 486 k-points, spin-polarised): 35 s on 16 vCPUs (Intel Xeon)."]}}